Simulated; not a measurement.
{"formula": "CsCaDyCl6", "space_group": "P312", "property": "relaxed structure and formation energy", "method": {"name": "r²SCAN+rVV10", "program": "our DFT code"}, "notes": ["A learned potential took the relaxation's first steps, and DFT finished it. No distortion of lower symmetry was looked for, except any that an order of spins or orbitals brings, so the crystal may be unstable against one.", "The hull is built from a list of measured and predicted phases of these elements, in the same method. Most of those were relaxed by a learned potential and then loosely by DFT, which in a few left the potential's cell as it was.", "The formation energy is relative to bcc Cs, fcc Ca, hcp Dy (taken without spin, though weak 5d moments would lower that metal by about 20 meV per atom in r²SCAN with 4f frozen) and Cl₂ molecules.", "Our list of phases has no other structure of this formula, so none was compared.", "Dy is calculated as trivalent, with its 4f electrons held in the core, so their moment and levels are left out. Its PAW file is pslibrary's, regenerated with an added f projector that was set by agreement with VASP.", "Holding 4f in the core leaves false steps in formation energy from one lanthanide to the next. The energy above the hull mostly cancels these steps. A frozen 4f shell overstates the lanthanides' contraction. In our r²SCAN tests against measured cells, insulators' volumes were typically 2% too large with Pr or Nd and 1 to 2% too small with Dy to Tm, against 0.5% too large with Y, La or Lu.", "The gap in r²SCAN+rVV10 is usually too narrow, but the 4f levels that are left out, above all Pr's and Tb's, can really lie inside a wide gap, and make the real one narrower still."], "structure": {"cell": {"a": 7.05, "c": 7.339}, "sites": [["Cs", "1a", 0, 0, 0], ["Ca", "1d", "1/3", "2/3", 0.5], ["Dy", "1f", "2/3", "1/3", 0.5], ["Cl", "6l", 0.3859, 0.0093, 0.7087]], "relaxed_in": "r²SCAN+rVV10", "before_relaxation": {"source": "a calculated one from the Alexandria database", "space_group": "P312", "cell": {"a": 7.148, "c": 7.654}, "sites": [["Cs", "1a", 0, 0, 0], ["Ca", "1d", "1/3", "2/3", 0.5], ["Dy", "1f", "2/3", "1/3", 0.5], ["Cl", "6l", 0.3851, 0.0105, 0.7]]}}, "values": {"formation_energy_eV_per_atom": -2.675, "energy_above_hull_meV_per_atom": 41, "band_gap_eV": 6.09, "gap_is_direct": false, "least_direct_gap_eV": 6.14, "density_g_per_cm3": 2.88, "volume_Å3_per_atom": 35.1, "magnetic_order_without_4f_moments": "none", "dimensions_of_bonding": 3, "is_polar": false, "nearest_neighbours_Å": {"Dy–Cl": 2.64, "Ca–Cl": 2.72, "Cs–Cl": 3.43}, "neighbours": {"Cs": "6 Cl at 3.43 Å [CsCl₆ octahedron, angles 85 to 96°]", "Ca": "6 Cl at 2.72 Å [CaCl₆ octahedron, angles 80 to 99°]", "Dy": "6 Cl at 2.64 Å [DyCl₆ octahedron, angles 83 to 99°]", "Cl": "1 Dy at 2.64 Å, 1 Ca at 2.72 Å and 1 Cs at 3.43 Å"}, "lowest_mixture_of_other_formulas": [{"formula": "CsDy2Cl7", "space_group": "Pnma", "share_of_atoms": 0.556, "formation_energy_eV_per_atom": -2.7, "structure_is_from": "the Materials Project"}, {"formula": "CsCaCl3", "space_group": "I4/mcm", "share_of_atoms": 0.278, "formation_energy_eV_per_atom": -2.691, "structure_is_from": "the Materials Project"}, {"formula": "CaCl2", "space_group": "Pbca", "share_of_atoms": 0.167, "formation_energy_eV_per_atom": -2.808, "structure_is_by_analogy": true}], "energy_above_that_mixture_meV_per_atom": 41}, "notes_on_the_results": {"notes": ["Through its 6 Cl, Ca shares edges with 3 Dy. Through its 6 Cl, Dy shares edges with 3 Ca. That count leaves out Cs.", "The CaCl₂ in the mixture lies 10 meV per atom below a measured form, which is in space group Pnnm (COD 1011280).", "No moments survive from a start with parallel spins.", "The band gap is indirect, from L to H. At their nearest, the two edges' k-points lie 0.30 Å⁻¹ apart. The least direct gap lies at a point near k = (0.43, 0, 0). Here k is in the reciprocal axes of the conventional cell."], "on_the_method": {"known_error": "On compounds with a large volume per atom in our tests, it missed measured formation enthalpies by 0.06 eV per atom and volumes by 1.7% on average. Its competing phases and elements may have used any of our builds. Put on one zero, their energies agreed within 0.13 meV per atom in nine of ten, but about one magnetic run in fifty ended in another state."}}, "run_times": {"relaxation_and_ground_state": ["The learned potential PET-OMat, first guess at the structure, which DFT may not use (9 atoms): 8 s on 4 vCPUs (Intel Xeon).", "Our DFT code, r²SCAN+rVV10 single point (9 atoms, 48 k-points, spin-polarised): 20 s on 4 vCPUs (Intel Xeon).", "Our DFT code, r²SCAN+rVV10 relaxation (9 atoms, 48 k-points, 8 steps): 32 s on 4 vCPUs (Intel Xeon).", "Our DFT code, r²SCAN+rVV10 relaxation (9 atoms, 150 k-points, 2 steps): 12 s on 16 vCPUs (Intel Xeon).", "Our DFT code, r²SCAN+rVV10 single point with band energies, 3 runs (9 atoms, 48 k-points): from 18 s (bands at 8 k-points) to 28 s (bands at 43 k-points) on 4 vCPUs (Intel Xeon), summing to 70 s.", "Together these used 12 vCPU-minutes."]}}